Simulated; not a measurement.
{"formula": "CuFeF6", "space_group": "Fm-3m", "property": "infrared spectrum", "method": {"name": "r²SCAN+U (U = 2.5 eV on Fe), from the harmonic vibrations at Γ and the Born charges, with those charges from Berry phases, and with the electronic permittivity in HSE06", "program": "our DFT code", "known_error": "In our tests of r²SCAN on 200 measured infrared and Raman lines of 41 crystals, half of the frequencies were within 1.6% and nine in ten within 7%, soft ones worst, but no intensity was compared with a measurement; none of those tests was on a magnet."}, "notes": ["In our tests HSE06's electronic permittivity was 5% below the measured one in MnO, and 7 to 25% below PBEsol+U's in four oxides.", "By symmetry, the optical modes are A1g + Eg + T2g, seen in Raman spectra alone; 3T1u, seen in infrared spectra alone; and T1g + T2u, seen in neither.", "Only a few kinds of bond are examined in naming a mode's motion, so it may also stretch others.", "The lines are at their harmonic, transverse frequencies, and a negative one is imaginary. Stability away from Γ wasn't calculated. Intensities are areas, averaged over directions and for a mole of the formula as it's written. A relative one has the largest as 100, and is null where symmetry forbids the line. Only the main shares of the kinetic energy are given.", "The remaining notes are on the crystal's structure and ground state.", "r²SCAN+U can choose the wrong magnetic order, or give one to a crystal that really has none."], "caution": "Some of these results are doubtful; see the notes after them.", "values": {"infrared_active_lines": 3, "strongest_line_cm-1": null, "as_calculated_for_the_unstable_structure": {"strongest_line_cm-1": 550, "its_intensity_km_per_mol": 3236, "total_intensity_km_per_mol": 3983, "highest_polar_longitudinal_frequency_cm-1": 677, "lines": [{"frequency_cm-1": -66, "symmetry": "T1g", "relative_intensity": null, "raman_active": false, "kinetic_energy": "F 100%"}, {"frequency_cm-1": 177, "symmetry": "T2u", "relative_intensity": null, "raman_active": false, "kinetic_energy": "F 100%"}, {"frequency_cm-1": 236, "symmetry": "T1u", "relative_intensity": 22, "raman_active": false, "kinetic_energy": "F 66%, Fe 21%"}, {"frequency_cm-1": 268, "symmetry": "T2g", "relative_intensity": null, "raman_active": true, "kinetic_energy": "F 100%"}, {"frequency_cm-1": 356, "symmetry": "T1u", "relative_intensity": 1, "raman_active": false, "kinetic_energy": "Cu 52%, Fe 48%"}, {"frequency_cm-1": 470, "symmetry": "Eg", "relative_intensity": null, "raman_active": true, "kinetic_energy": "F 100%", "motion": "stretches Cu–F and Fe–F"}, {"frequency_cm-1": 550, "symmetry": "T1u", "relative_intensity": 100, "raman_active": false, "kinetic_energy": "F 84%", "motion": "stretches Cu–F and Fe–F"}, {"frequency_cm-1": 608, "symmetry": "A1g", "relative_intensity": null, "raman_active": true, "kinetic_energy": "F 100%", "motion": "stretches Cu–F and Fe–F"}]}}, "structure": {"cell": {"a": 7.57}, "sites": [["Cu", "4a", 0, 0, 0], ["Fe", "4b", 0.5, 0.5, 0.5], ["F", "24e", 0.2486, 0, 0]], "relaxed_in": "r²SCAN+U (U = 2.5 eV on Fe)", "starting_structure": "a calculated one from the Alexandria database"}, "ground_state": {"method": "r²SCAN+U", "program": "our DFT code", "energy_above_hull_meV_per_atom": 19, "magnetic_order": "ferrimagnetic"}, "repeats": [{"of": "the infrared spectrum", "report": ["Where the record gives no value, any figure that this repeat has for it isn't a value either.", "The force constants were calculated again, by displacements in VASP with r²SCAN+U, on the first calculation's structure, with no atom relaxed again. The highest mode lies at 605 cm⁻¹. The lowest lies at 63i."]}], "notes_on_the_results": {"notes": ["No line or strength counts as a value, since the structure is unstable.", "The Born charges, as means over directions and each element's atoms, are 3.21 for Cu, 4.37 for Fe and −1.26 for F. A line's dipole needn't follow from the mean Born charges, since their principal values run from −2.76 to −0.51 for F. A flat surface's strongest phonon polariton, at which the permittivity is −1, lies at 649 cm⁻¹.", "An imaginary frequency means that in r²SCAN+U the crystal would distort along that vibration. Moving the atoms along the vibration at 66i cm⁻¹ would lower the space group to I4/m, R-3 or C2/m, or further, depending on how its components are combined.", "The remaining notes are on the crystal's structure and ground state.", "The crystal lies 19 meV per atom above another structure of this formula, one from our own calculations in space group R-3.", "The crystal has moments on Cu, which has no U, and in our tests on such compounds the gap in r²SCAN+U was typically a third of HSE06's."]}, "run_times": {"this_property": ["Our DFT code, r²SCAN+U finite-difference Γ-point phonons with their ground state (8 atoms, 5×5×5 k-mesh, spin-polarised): 17 s on 16 vCPUs (AMD EPYC).", "Our DFT code, r²SCAN+U single point with Berry-phase polarisation, 6 runs (8 atoms, 6×6×6 k-mesh, spin-polarised): 9 to 32 s each on 4 vCPUs, summing to 94 s.", "Our DFT code, HSE06 single point (8 atoms, 4×4×4 k-mesh, spin-polarised): 11 s on 16 vCPUs (AMD EPYC).", "Our DFT code, HSE06 DFPT permittivity and Born charges with their ground state (8 atoms, 4×4×4 k-mesh, further k-points of its own for the field's response, spin-polarised): 2.5 min on 16 vCPUs (AMD EPYC).", "Together these used 54 vCPU-minutes."]}}